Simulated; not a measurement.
{"film": "amorphous SiOCN with 11% H", "guest": "Al", "charge": "0", "method": "Plane-wave PAW DFT in our DFT code, at Γ, in fixed periodic cells with one added atom of the guest. Many starts were proposed by a learned potential, and r²SCAN found every structure here, with a cutoff of 330 eV, coarse grids and a held total spin. Energies are single points at those structures, with a free spin and the program's search for lower electronic states, in r²SCAN, r²SCAN+rVV10 and PBEsol at 570 eV, and in HSE06 and DD-PBE0 at 510 eV. (The cutoffs are smooth, and the program's warnings quote their upper ends, 10% higher.) Another method may prefer another site, spin or path than r²SCAN's. DD-PBE0 is PBE0 with 1/ε∞ of exact exchange, here 0.36. A full shell with a wide gap was tested for a magnetic state only in r²SCAN. There is no spin–orbit coupling, and no thermal or zero-point term. A cell's highest filled and lowest empty Kohn–Sham levels are given where they lie at the guest, shifted for its images, which can put them outside the gap.", "cells": "The film is modelled by 5 periodic cells, with no surface, which were chosen from 12 for a low energy and a wide gap. Each was built from chosen groups, with no dangling bond, by Wooten, Winer and Weaire's bond switching on our own rough springs, at a chosen 2.25 g/cm³, so its chemistry is assumed, and a deposited film has more defects. The learned potential PET-MAD-S 1.6 then relaxed each, with or without a brief anneal, and kept whichever of 40 or more local disturbances lowered it, and r²SCAN+rVV10 relaxed it to zero stress. This record uses 3 of them.", "check_against_measurements": "This film and charge haven't been checked. In the method's main check, which it missed, singly charged ions' barriers in SiO₂ and As₂Se₃ were about a quarter too low. Six looser comparisons were from 56% too low to 31% too high, and four disputed or doubtful measurements were missed by factors of 2 to 9.", "known_errors": "Cells' barriers scatter by a median 21% of their mean. A missed chain leaves a barrier too high, and a missed site too low. Searched twice as hard from another seed, 11 barriers under 2.8 eV moved by a mean of 7% (37% at worst). Higher ones are usually too high: 11 moved by a mean of 12% (39% at worst), mostly downwards. The RPA, at r²SCAN's structures, differed from 113 full shells' barriers by a mean of 4%, and VASP's r²SCAN from 14 barriers by 1%. In cells four times as large, 9 barriers at charge +1 moved by a mean of 1.4%, and 3 other saddles weren't found again. Real films have rarer and deeper traps, and other defects, than a few small cells do.", "film_alone": {"atoms_in_a_cell": {"Si": 40, "O": 40, "N": 18, "C": 10, "H": 14}, "density_g_per_cm3": 2.35, "r²SCAN_permittivity_at_Γ_as_a_median_of_three_cells": {"static": 4.79, "optical": 2.75}, "gap_at_Γ_eV": {"r²SCAN": 4.75, "r²SCAN+rVV10": 4.66, "PBEsol": 4.15, "HSE06": 5.63, "DD-PBE0": 7.36}}, "definitions": "A cell's barrier is the highest top on the lowest chain of hops found that takes the guest from its lowest site to a site at least 10 Å away, and counts from the lowest site. The search, in r²SCAN, pulled the guest from the low sites in many directions, ran elastic bands between some of them, converged the saddles that mattered, and relaxed to both sides of each. The other methods were run only at the first site and r²SCAN's one or two highest tops, so they can miss their own highest. It's that atom's own barrier, with no field and no other defect. The charge is the whole cell's, and the barrier has no correction for its images. The film's strain energy is that of its atoms as they stand, with the guest taken away, over the untouched film. Its lasting change compares the last site with the first, each emptied and relaxed. Two of the film's atoms count as bonded up to 0.33 Å over their covalent radii's sum, unless both are Si, Ge, B or P and they share two or more N, O or C neighbours. A bond is listed as broken or made only if their distance also changes by over 0.5 Å, and a metal's contacts with metals, Si or Ge aren't listed.", "this_charge's_mean_energy_over_the_stablest_at_mid-gap_eV": {"r²SCAN": 0.35, "HSE06": 0.67}, "mean_barrier_eV": {"r²SCAN": 2.91, "r²SCAN+rVV10": 2.88, "PBEsol": 2.67, "HSE06": 2.89, "DD-PBE0": 3.04}, "methods_spread_percent_of_r²SCAN's": 13, "methods_agree_on_the_cells'_order": true, "rates": {"about": "log₁₀ of the rate a second of such a move, from each method's mean barrier, with an assumed prefactor of 10¹³ a second, no field, and the film and the charge unchanged. An error of 0.2 eV is 1.5 powers of ten at 400 °C.", "100 °C": {"r²SCAN": -26.3, "r²SCAN+rVV10": -25.9, "PBEsol": -23.1, "HSE06": -26.0, "DD-PBE0": -28.1, "r²SCAN's_slowest_and_fastest_cells": [-39.7, -17.2]}, "400 °C": {"r²SCAN": -8.8, "r²SCAN+rVV10": -8.6, "PBEsol": -7.0, "HSE06": -8.6, "DD-PBE0": -9.8, "r²SCAN's_slowest_and_fastest_cells": [-16.2, -3.8]}}, "by_cell": {"cell 1": {"search": "5 paths that a learned potential proposed, 258 pulls and 17 bands met 139 sites and 39 converged saddles, in 10,056 force calls, of which the last 3,922 gained little or nothing.", "barrier_eV": {"r²SCAN": 2.24, "r²SCAN+rVV10": 2.23, "PBEsol": 2.13, "HSE06": 2.27, "DD-PBE0": 2.36}, "r²SCAN": {"lowest_site": {"film's_bonds_changed": {"broken": {"N–H": 1}}, "neighbours_Å": "H 1.59, N 1.88, O 2.05", "guest's_Bader_charge_e": 1.72, "cell's_moment_μB": 1.0, "guest's_Hirshfeld_moment_μB": 0.56, "highest_filled_level": {"over_the_film's_valence_edge_eV": 2.28, "share_on_the_guest": 0.45}, "film's_strain_energy_eV": 5.31, "atoms_within_3.6_Å_of_the_guest_xyz": "H -0.24 -0.09 -1.57; N 0.61 1.66 0.64; O -1.95 0.20 0.60; H 0.43 -0.57 2.56; Si -0.22 2.95 -0.10; H 1.38 -2.30 1.35; O -1.76 2.42 -0.45; Si 1.10 1.63 2.33; O -1.98 -2.26 0.78; Si -2.96 -1.05 0.30; N 0.35 0.26 3.16; Si -2.59 1.75 0.76; H 2.41 2.12 -1.08"}, "highest_top": {"distance_from_the_lowest_site_Å": 7.6, "film's_bonds_changed_since_then": "none", "neighbours_Å": "H 1.58, O 1.90", "guest's_Bader_charge_e": 1.6, "cell's_moment_μB": 1.0, "guest's_Hirshfeld_moment_μB": 0.68, "lowest_empty_level": {"over_the_film's_valence_edge_eV": 2.5, "share_on_the_guest": 0.55}, "film's_strain_energy_eV": 6.25, "atoms_within_3.6_Å_of_the_guest_xyz": "H 1.21 0.14 -1.01; O 0.52 -1.27 1.32; O 0.58 -2.77 -0.74; N 0.01 2.93 -0.47; Si 1.38 -2.67 0.65; H 0.85 2.83 -1.04; H -1.23 0.94 -2.73; Si 0.90 -0.66 2.94; H 1.36 1.82 2.60; H 2.72 0.79 2.11; C 1.92 0.91 2.84"}, "hops": [{"top_eV": 1.03, "neighbours_at_the_top_Å": "H 1.55, N 1.86, O 1.96", "next_site_eV": 0.11, "neighbours_there_Å": "H 1.57, N 1.88, O 2.06", "guest_moves_Å": 0.2, "film's_largest_move_Å": 2.5}, {"top_eV": 1.93, "neighbours_at_the_top_Å": "H 1.59, O 2.06, N 2.34", "next_site_eV": 1.75, "neighbours_there_Å": "H 1.58, O 2.00, N 2.15", "guest_moves_Å": 3.1, "film's_largest_move_Å": 2.2}, {"top_eV": 2.09, "neighbours_at_the_top_Å": "H 1.59, O 1.90", "next_site_eV": 1.8, "neighbours_there_Å": "H 1.59, O 1.99, N 2.07", "guest_moves_Å": 2.8, "film's_largest_move_Å": 4.7, "lesser_sites_passed": 1}, {"top_eV": 2.24, "neighbours_at_the_top_Å": "H 1.58, O 1.90", "next_site_eV": 1.93, "neighbours_there_Å": "H 1.58, O 1.91, O 2.00", "guest_moves_Å": 3.0, "film's_largest_move_Å": 2.3, "lesser_sites_passed": 1}, {"top_eV": 2.24, "neighbours_at_the_top_Å": "H 1.56, O 1.90, O 2.40", "next_site_eV": 2.01, "neighbours_there_Å": "H 1.56, O 1.94, O 1.98", "guest_moves_Å": 3.4, "film's_largest_move_Å": 3.6, "lesser_sites_passed": 1}], "film's_bonds_changed_at_the_end": "none", "lasting_change_in_the_film_eV": 2.49}}, "cell 2": {"search": "8 paths that a learned potential proposed, 246 pulls and 10 bands met 149 sites and 39 converged saddles, in 11,696 force calls, of which the last 3,759 gained little or nothing.", "barrier_eV": {"r²SCAN": 2.59, "r²SCAN+rVV10": 2.57, "PBEsol": 2.44, "HSE06": 2.58, "DD-PBE0": 2.65}, "r²SCAN": {"lowest_site": {"film's_bonds_changed": {"broken": {"N–H": 1}}, "neighbours_Å": "H 1.59, N 1.90, N 2.20", "guest's_Bader_charge_e": 1.74, "cell's_moment_μB": 1.0, "guest's_Hirshfeld_moment_μB": 0.51, "highest_filled_level": {"over_the_film's_valence_edge_eV": 2.25, "share_on_the_guest": 0.36}, "film's_strain_energy_eV": 5.78, "atoms_within_3.6_Å_of_the_guest_xyz": "H -1.21 1.03 -0.08; N -0.55 -1.79 -0.34; N 1.00 0.62 1.85; H 1.63 1.06 -1.59; H 1.83 1.11 1.50; O 0.60 -2.03 1.94; Si -1.51 -2.05 -1.71; Si 0.09 -2.98 0.74; Si 1.49 -0.93 2.63; O -1.37 0.96 2.91; Si 0.06 1.69 2.94; H 2.37 -1.27 -2.07; N -0.81 -1.25 -3.13; N 2.34 1.33 -2.28"}, "highest_top": {"distance_from_the_lowest_site_Å": 4.7, "film's_bonds_changed_since_then": {"broken": {"N–H": 1}, "made": {"N–H": 1}}, "neighbours_Å": "H 1.59, N 2.00", "guest's_Bader_charge_e": 1.58, "cell's_moment_μB": 1.0, "guest's_Hirshfeld_moment_μB": 0.67, "lowest_empty_level": {"over_the_film's_valence_edge_eV": 2.88, "share_on_the_guest": 0.55}, "film's_strain_energy_eV": 6.16, "atoms_within_3.6_Å_of_the_guest_xyz": "H -0.62 -0.97 1.09; N 1.10 -0.79 -1.47; H -2.42 -0.33 0.09; N 1.79 -2.28 0.68; Si 2.64 0.15 -1.42; O -1.56 -2.24 -1.32; H 1.09 -2.48 1.38; Si 1.57 -2.48 -0.98; Si 0.32 -0.64 -3.08; O 2.17 1.69 -1.57; C -3.20 -0.36 -0.67; N -1.32 -0.09 -3.03; N 3.39 0.03 0.11; Si -2.44 -1.10 -2.18; Si 3.05 -1.23 1.24"}, "hops": [{"top_eV": 0.95, "neighbours_at_the_top_Å": "H 1.58, H 1.81, N 1.85, N 1.97", "next_site_eV": 0.52, "neighbours_there_Å": "H 1.59, N 1.88, N 1.89, H 1.91", "guest_moves_Å": 0.2, "film's_largest_move_Å": 2.6}, {"top_eV": 1.11, "neighbours_at_the_top_Å": "H 1.59, H 1.79, N 1.87", "next_site_eV": 0.33, "neighbours_there_Å": "H 1.59, N 1.83, O 2.12", "guest_moves_Å": 1.9, "film's_largest_move_Å": 2.2, "lesser_sites_passed": 4}, {"top_eV": 2.59, "neighbours_at_the_top_Å": "H 1.59, N 2.00", "next_site_eV": 1.6, "neighbours_there_Å": "H 1.59, O 1.97, O 2.07, O 2.24", "guest_moves_Å": 7.7, "film's_largest_move_Å": 5.7, "lesser_sites_passed": 3}, {"top_eV": 2.03, "neighbours_at_the_top_Å": "H 1.59, O 1.90, O 2.07", "next_site_eV": 1.89, "neighbours_there_Å": "H 1.57, O 1.95, O 2.02", "guest_moves_Å": 1.9, "film's_largest_move_Å": 3.0}], "film's_bonds_changed_at_the_end": {"broken": {"N–H": 1}, "made": {"N–H": 1}}, "lasting_change_in_the_film_eV": 2.43}}, "cell 3": {"search": "12 paths that a learned potential proposed, 962 pulls (293 of them drawing together atoms of the film that had lost a bond) and 25 bands met 313 sites and 86 converged saddles, in 38,852 force calls, of which the last 14,626 gained little or nothing.", "barrier_eV": {"r²SCAN": 3.91, "r²SCAN+rVV10": 3.83, "PBEsol": 3.44, "HSE06": 3.82, "DD-PBE0": 4.12}, "r²SCAN": {"lowest_site": {"film's_bonds_changed": {"broken": {"Si–O": 4}, "made": {"Si–Si": 1, "Si–O": 1}}, "neighbours_Å": "O 1.72, O 1.73, O 1.73, O 2.00", "cell's_moment_μB": 1.0, "highest_filled_level": {"over_the_film's_valence_edge_eV": 1.0, "share_on_the_guest": 0.0}, "lowest_empty_level": {"over_the_film's_valence_edge_eV": 3.19, "share_on_the_guest": 0.0}, "film's_strain_energy_eV": 11.53, "atoms_within_3.6_Å_of_the_guest_xyz": "O 0.50 -1.20 1.14; O 0.99 1.22 -0.71; O -1.49 0.85 0.27; O -0.92 -0.28 -1.75; Si -2.16 0.81 -1.19; H -0.80 2.68 0.63; O -2.15 -1.79 0.81; Si 2.20 2.06 -0.09; O 2.79 1.02 1.00; H 1.08 -2.23 -1.99; Si 0.55 -2.34 2.28; H -0.94 2.29 2.32; Si -0.45 -0.85 -3.28"}, "highest_top": {"distance_from_the_lowest_site_Å": 6.2, "film's_bonds_changed_since_then": {"broken": {"Si–Si": 1, "Si–O": 1}, "made": {"Si–O": 4}}, "neighbours_Å": "none (the nearest is O at 2.65)", "guest's_Bader_charge_e": 0.43, "cell's_moment_μB": 1.0, "guest's_Hirshfeld_moment_μB": 0.47, "lowest_empty_level": {"over_the_film's_valence_edge_eV": 4.29, "share_on_the_guest": 0.62}, "film's_strain_energy_eV": 0.55, "atoms_within_3.6_Å_of_the_guest_xyz": "O 0.22 1.57 -2.12; H 0.07 2.57 1.36; O 0.06 -1.01 -2.79; Si 0.56 2.83 -0.94; H -1.46 2.88 0.65; O 2.06 2.67 -0.27; O -3.25 -0.72 0.67; Si 0.48 0.48 -3.33; C -0.47 3.33 0.77; H -0.54 -0.30 3.50"}, "hops": [{"top_eV": 3.07, "neighbours_at_the_top_Å": "O 1.73, O 1.77, O 2.06, Si 2.39", "next_site_eV": 1.07, "neighbours_there_Å": "O 1.95, C 1.96, Si 2.41", "guest_moves_Å": 2.7, "film's_largest_move_Å": 3.2, "lesser_sites_passed": 8}, {"top_eV": 3.06, "neighbours_at_the_top_Å": "O 1.94, C 2.02", "next_site_eV": 1.04, "neighbours_there_Å": "O 1.75, O 1.88, C 1.97, Si 2.50", "guest_moves_Å": 1.7, "film's_largest_move_Å": 1.9, "lesser_sites_passed": 3}, {"top_eV": 3.77, "neighbours_at_the_top_Å": "O 1.70, O 1.74, N 1.80, O 1.96", "next_site_eV": 0.79, "neighbours_there_Å": "O 1.73, N 1.81, C 1.96, Si 2.84", "guest_moves_Å": 0.9, "film's_largest_move_Å": 3.6, "lesser_sites_passed": 6}, {"top_eV": 2.25, "neighbours_at_the_top_Å": "C 1.93, O 1.98, Si 2.44", "next_site_eV": 0.85, "neighbours_there_Å": "C 1.93, O 1.94, Si 2.48", "guest_moves_Å": 0.6, "film's_largest_move_Å": 2.8, "lesser_sites_passed": 1}, {"top_eV": 3.42, "top_is": "the highest point of a pull or a band, as no saddle converged", "neighbours_at_the_top_Å": "N 1.83, O 1.84, O 1.91, C 2.13", "next_site_eV": 1.56, "neighbours_there_Å": "O 1.68, O 1.80, N 1.81", "guest_moves_Å": 2.6, "film's_largest_move_Å": 2.6, "lesser_sites_passed": 4}, {"top_eV": 3.91, "neighbours_at_the_top_Å": "none (the nearest is O at 2.65)", "next_site_eV": 2.5, "neighbours_there_Å": "O 1.76, O 2.06, Si 2.44", "guest_moves_Å": 8.0, "film's_largest_move_Å": 2.2, "lesser_sites_passed": 4}], "film's_bonds_changed_at_the_end": {"broken": {"Si–O": 2, "Si–Si": 1}, "made": {"Si–O": 4}}, "lasting_change_in_the_film_eV": -9.1}}}, "doubts": ["Some of these results are doubtful; see the notes after them."], "notes_on_the_results": {"doubts": ["In cell 1 the guest leaves the film damaged, so a lower way probably exists, which may be a collective one.", "In cell 2 the guest leaves the film damaged, so a lower way probably exists, which may be a collective one."]}, "run_times": ["further relaxations at one charge, in r²SCAN at the searches' cutoff, in our DFT code, 3 runs (123 atoms): 101 to 132 s each on one H200.", "a stretch of the search for hops, in r²SCAN at the searches' cutoff, in our DFT code, 7 runs (123 atoms): 654 to 2,314 s each on one H200.", "searches for saddles and their ends with a learned potential, and not DFT, 6 runs (123 atoms): 454 to 773 s each on one shared H100.", "saddles from proposed paths, in r²SCAN at the searches' cutoff, in our DFT code, 3 runs (123 atoms): 155 to 437 s each on one H200.", "bands that could complete a lower chain, in r²SCAN at the searches' cutoff, in our DFT code, 2 runs (123 atoms): 25 to 108 s each on one H100.", "single points in r²SCAN, with the search for lower states, in our DFT code, 12 runs (122 to 123 atoms): 48 to 652 s each on 8 vCPUs (AMD EPYC).", "single points in r²SCAN, then r²SCAN+rVV10, then PBEsol, with the search for lower states, in our DFT code, 8 runs (123 atoms): 159 to 222 s each on 8 vCPUs (AMD EPYC).", "single points in HSE06, then DD-PBE0, with the search for lower states, in our DFT code, 7 runs (123 atoms): 22 to 38 s each on one H200.", "relaxations of the film with the guest taken out, in r²SCAN at the searches' cutoff, in our DFT code, 3 runs (122 atoms): 346 to 414 s each on 4 vCPUs (AMD EPYC).", "a stretch of the search for hops, in r²SCAN at the searches' cutoff, in our DFT code (123 atoms): 3,267 s on one H100.", "single points in HSE06, then DD-PBE0, with the search for lower states, in our DFT code (123 atoms): 25 s on one H100."]}